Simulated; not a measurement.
{"formula": "CaPt4In6", "space_group": "I-42m", "property": "plasma frequency and Fermi velocity", "method": {"name": "r²SCAN", "program": "The DFT code and BoltzTraP2 26.3.1", "known_error": "In our tests on 28 metals, its plasma frequencies missed the measured ones by 13% in the median and were mostly too high, most of all in the magnets Fe and FeSn, at 1.7 and 2.6 times the measured."}, "notes": ["BoltzTraP2 interpolated the bands from 196 irreducible k-points. The sums over the Fermi surface are at 300 K, without spin–orbit coupling. The plasma frequency is Drude's, unscreened. All electrons are taken to have one mean free path λ, which isn't calculated. Correlations that make electrons heavier are left out."], "values": {"plasma_frequency_eV": 2.76, "rms_fermi_velocity_1e5_m_per_s": 3.8, "resistivity_times_mean_free_path_1e-16_ohm_m2": 26.8, "lowest_plasma_frequency_eV": 2.72, "highest_plasma_frequency_eV": 2.84, "resistivity_times_mean_free_path_along_best_axis_1e-16_ohm_m2": 26.3, "resistivity_times_mean_free_path_along_worst_axis_1e-16_ohm_m2": 27.1}, "structure": {"cell": {"a": 7.002, "c": 9.967}, "sites": [["Ca", "2a", 0, 0, 0], ["Pt", "8i", 0.1795, 0.1795, 0.4251], ["In", "4c", 0, 0.5, 0], ["In", "8i", 0.1704, 0.1704, 0.7068]], "relaxed_in": "r²SCAN", "starting_structure": "a calculated one from the Alexandria database"}, "ground_state": {"method": "r²SCAN", "program": "dft", "energy_above_hull_meV_per_atom": 25, "magnetic_order": "none"}, "notes_on_the_results": {"notes": ["The plasma frequency is 2.72 eV in the ab plane and 2.84 along c, with a root mean square of 2.76. On their own k-mesh, these sums have 0.45 states per eV and atom at the Fermi level.", "The resistivity times λ is 27.1 × 10⁻¹⁶ Ω m² in the ab plane and 26.3 along c, with a harmonic mean of 26.8."]}, "run_times": {"this_property": ["r²SCAN single point with band energies (11 atoms, 200 k-points, bands at 40 k-points): 31 s on 4 vCPUs (AMD EPYC).", "r²SCAN single point with band energies, 4 runs (11 atoms, 200 k-points): from 22 s (bands at 102 k-points) to 41 s (bands at 320 k-points) on 16 vCPUs, summing to 2.1 min.", "BoltzTraP2, band interpolation and Boltzmann transport, 3 runs (11 atoms, 6 bands): from 4 s (196 irreducible k-points) to 6 s (40 irreducible k-points) on 4 vCPUs (AMD EPYC), summing to 15 s.", "Together these used 36 vCPU-minutes."]}}